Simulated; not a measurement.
{"formula": "Ba2GeSb4S10", "space_group": "P4_2/mbc", "property": "point defect", "of": {"defect": "interstitial H"}, "method": {"name": "r²SCAN+rVV10 supercell at one k-point, searched from several starting structures in PBEsol, corrected for its size, and set against HSE06's band edges", "program": "VASP 6.6.1, with our DFT code for the band edges and the permittivity, and pydefect 0.10.1 for the correction"}, "notes": ["Charges from +1 to −1 were calculated, in a supercell of 68 atoms whose images lie 11.4 Å apart. There, at one mean-value k-point, away from Γ, VASP relaxed eleven defect structures with PBEsol, and then, with r²SCAN+rVV10, the best at each charge that the defect held. A relaxation stops, often at its first step in the second functional, once it is predicted to gain under 4 meV more in the first or 8 meV in the second, and that gain is counted. One that runs out of steps may have up to 50 meV left. The size correction (after Kumagai and Oba) uses a static permittivity of 18 to 26 by axis.", "Only its likeliest places were calculated, so a lower one may have been missed. Only the nearest neighbours are listed, so longer bonds may be left out.", "The remaining notes are on the crystal's structure and ground state.", "The gap in r²SCAN+rVV10 is typically 20 to 30% too narrow, by our tests."], "caution": "Some of these results are doubtful; see the notes after them.", "structure": {"cell": {"a": 11.393, "c": 13.569}, "sites": [["Ba", "8g", 0.2334, 0.7334, 0.25], ["Ge", "4b", 0, 0, 0.25], ["Sb", "8h", 0.039, 0.845, 0], ["Sb", "8h", 0.1309, 0.4126, 0], ["S", "8h", 0.2306, 0.7437, 0], ["S", "16i", 0.0192, 0.1531, 0.3492], ["S", "16i", 0.021, 0.3185, 0.1335]], "relaxed_in": "r²SCAN+rVV10", "starting_structure": "a measured one from the Crystallography Open Database"}, "values": {"host_band_gap_eV": 1.85, "stable_charges": [1, -1], "further_charges_may_be_stable": true, "transition_levels": [{"charges": "+1/-1", "above_valence_band_eV": 1.41, "below_conduction_band_eV": 0.44}], "formation_energy_with_fermi_level_at_valence_band_top_eV": {"+1": -0.12, "-1": 2.71}, "formation_energy_with_fermi_level_in_mid_gap_eV": 0.81, "growth_for_these_energies": {"favours_the_defect": "most", "chemical_potentials_from_elements_at_0_K_eV": {"H": -0.71}, "in_equilibrium_with": ["H₂ gas at 1000 K and 1 bar"]}}, "ground_state": {"method": "r²SCAN+rVV10", "program": "our DFT code", "energy_above_hull_meV_per_atom": 0, "magnetic_order": "none"}, "notes_on_the_results": {"notes": ["Aligned by the mean electrostatic potential, HSE06's valence-band top lies 0.27 eV below r²SCAN+rVV10's, and its conduction-band bottom 0.18 eV above r²SCAN+rVV10's, whose gap is 1.41 eV with the supercell's settings. These values leave out spin–orbit coupling, which hardly changes the ground state's gap. Unless it is said below, a deep level stays put while those edges move, so its depth changes by that edge's shift.", "The level (+1/−1) is where those two charges cross, but the charge 0 may be stable between them, since the search for a trapped electron found only one that has at most a quarter of its orbital on any one atom, and whose depth this method can't give. Such a carrier can still be a small polaron that one atom shares with its neighbours. By r²SCAN or r²SCAN+rVV10, with the self-interaction taken out, most that we examined had over two thirds of their orbital on seven atoms. The charge of −1 may not be stable at all, since the state at a charge of 0 may lie lower.", "At a charge of +1, it has 1 S at 1.38 Å. At a charge of −1, it has 1 S at 1.34 Å.", "In r²SCAN+rVV10 the lowest state at a charge of −1 came from the proton's own structure, and lies 0.66 eV below the best from the other starting structures. From +1 to that state the H stays bonded to S, and one Sb–S bond lengthens from 2.51 to 3.12 Å.", "These further numbers aren't settled. A state at a charge of 0 isn't counted, since a carrier might trap itself more deeply. If it is counted, then by r²SCAN+rVV10's own states, at +1, 0 and −1, the metastable (+1/0) lies 0.33 eV below the conduction-band bottom. At a charge of 0 the search for a trapped electron found one that is bound by 0.43 eV, but only 21% of it lies on its leading atom. The distortion that traps the electron costs 0.71 eV, so that its light would peak at 0.71 eV.", "H is bonded at −1 as it is at +1, so it isn't a hydride there, and the two electrons are on the host.", "H₂ is taken as no richer than at 1000 K and 1 bar, and all else is at 0 K. Steam and hydrogen's other gaseous compounds are counted only as solids at 0 K, so in a crystal that hydrogen reduces easily the true formation energy is higher. With the Fermi level less than 0.12 eV above the valence-band top its energy is below zero, so it would form until it had pushed the Fermi level back."], "on_the_method": {"known_error": "This sort of defect wasn't checked systematically, but donors' levels deeper than 0.1 eV were 0.4 eV from measured ones on average, and anion vacancies' 0.6 eV; formation energies were 0.5 eV off for Schottky and Frenkel pairs, nearly all in halides, and a like calculation of neutral oxygen vacancies was 0.8 eV off."}}, "run_times": {"this_property": ["Our DFT code, r²SCAN single point, 2 runs (68 atoms): 13 s (8 k-points) and 27 s (36 k-points) on 16 vCPUs (AMD EPYC).", "Our DFT code, r²SCAN single point with band energies, 3 runs (68 atoms): from 19 s (8 k-points, bands at 3 k-points) to 44 s (8 k-points, bands at 21 k-points) on 16 vCPUs (AMD EPYC), summing to 94 s.", "Our DFT code, HSE06 single point (68 atoms, 2 k-points): 6.5 min on 32 vCPUs (AMD EPYC).", "Our DFT code, r²SCAN DFPT Γ-point phonons, permittivity and Born charges with their ground state (68 atoms, 3×3×3 k-mesh, further k-points of its own for the field's response): 12 min on 16 vCPUs (AMD EPYC).", "pydefect, finite-size charge corrections, 20 runs: 2 to 5 s each on 4 vCPUs, summing to 59 s.", "Its runs, timed or not, include those on the perfect crystal, and any on an element, but not those behind its hull of competing phases."]}}